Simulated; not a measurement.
{"formula": "Zr6Fe2Al", "space_group": "Immm", "property": "altermagnetism and spin splitting", "method": {"name": "r²SCAN", "program": "dft", "known_error": "Its classing of a given order agreed with a second analysis for all 137 antiferromagnets in our tests, so it is as sure as the calculated order and structure."}, "notes": ["The remaining notes are on the crystal's structure and ground state.", "r²SCAN puts the magnetic metals Cr, Fe and Co too low in energy beside many of their compounds, so one that has been made can seem unstable, most of all where that element is among its competing phases.", "r²SCAN can give a metal moments that are too large, or that the real one lacks, and can choose the wrong order."], "caution": "The crystal's structure or ground state is in some doubt; see the notes after the results.", "structure": {"cell": {"a": 8.478, "b": 8.596, "c": 9.915}, "sites": [["Zr", "8l", 0, 0.3031, 0.239], ["Zr", "8m", 0.1897, 0, 0.1753], ["Zr", "8n", 0.2918, 0.3066, 0], ["Fe", "4g", 0, 0.1718, 0], ["Fe", "4i", 0, 0, 0.382], ["Al", "2b", 0, 0.5, 0.5], ["Al", "2d", 0.5, 0, 0.5]], "relaxed_in": "r²SCAN", "starting_structure": "a calculated one from the Alexandria database"}, "values": {"is_altermagnet": false, "largest_spin_moment_within_a_sphere_μB": 1.92}, "ground_state": {"method": "r²SCAN", "program": "dft", "energy_above_hull_meV_per_atom": 136, "magnetic_order": "antiferromagnetic", "kind_of_order_is_decided_in_this_method": false}, "notes_on_the_results": {"notes": ["In the calculated order, spins are parallel out to 2.95 Å, and opposed in all of the Fe1–Fe2 pairs at 4.06 Å and in none at 5.23 Å. An element's sites are numbered as they come in the structure. The real crystal's pattern can be another.", "It isn't an altermagnet, since a translation takes one spin's atoms to the other's, which makes the two spins' bands the same at every k-point. None of the orders that were searched is one.", "The remaining notes are on the crystal's structure and ground state.", "The magnetic order is undecided, since the lowest states are too close to rank with confidence.", "Against the structure on which the magnetic orders were first compared, the lowest one's relaxation shifts atoms by up to 0.06 Å."]}}